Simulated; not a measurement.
{"formula": "Ca3Pt3CuAs4", "space_group": "Pmmm", "property": "Bader charges", "method": {"name": "r²SCAN, with Bader's analysis of the density", "program": "our DFT code", "known_error": "In our tests on over 100 crystals, our DFT code's and VASP's mean charges of an element differed by 0.01 e in the median, and by about 0.3 e at most, in perchlorates, where our DFT code's match a calculation with all the electrons."}, "notes": ["Sites are numbered by element in the order of the structure's list, and are given only where an element's atoms differ by 0.05 e or more.", "A Bader charge is not an oxidation state: in a salt it's usually smaller, and in an alloy it also counts how the atoms share the space.", "Our own script averages the atoms' charges, and gives any maximum of the density on a bond between two like atoms of a non-metal or metalloid to those atoms.", "Electrons between the atoms, as in an electride, count as an atom's unless the density has a maximum there.", "The values leave out spin–orbit coupling."], "values": {"mean_charges_e": {"Ca": 1.46, "Pt": -0.9, "Cu": 0.24, "As": -0.48}, "charges_of_unlike_sites_e": {"Pt1": -0.67, "Pt2": -1.01, "As1": -0.44, "As2": -0.52}, "mean_basin_volumes_Å3": {"Ca": 13.3, "Pt": 25.3, "Cu": 13.4, "As": 21.7}}, "structure": {"cell": {"a": 4.052, "b": 4.232, "c": 12.609}, "sites": [["Ca", "1a", 0, 0, 0], ["Ca", "2r", 0, 0.5, 0.2945], ["Pt", "1h", 0.5, 0.5, 0.5], ["Pt", "2s", 0.5, 0, 0.1889], ["Cu", "1c", 0, 0, 0.5], ["As", "2s", 0.5, 0, 0.3814], ["As", "2t", 0.5, 0.5, 0.0995]], "relaxed_in": "r²SCAN", "starting_structure": "a calculated one, made by putting other elements into a structure from the Materials Project or the Crystallography Open Database and relaxing it with the learned potential PET-OMat"}, "ground_state": {"method": "r²SCAN", "program": "our DFT code", "energy_above_hull_meV_per_atom": 53, "magnetic_order": "none"}, "run_times": {"this_property": ["Our DFT code, r²SCAN single point with Bader charges (11 atoms, 420 k-points): 60 s on 4 vCPUs (Intel Xeon)."]}}